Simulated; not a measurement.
{"formula": "HfTiO4", "space_group": "Cmmm", "property": "point defect", "of": {"defect": "O vacancy", "site": ["O", "4i", 0, 0.3129, 0]}, "method": {"name": "r²SCAN supercell at one k-point, searched from several starting structures in PBEsol, corrected for its size, and set against HSE06's band edges", "program": "VASP 6.6.1, with our DFT code for the band edges and the permittivity, and pydefect 0.10.1 for the correction", "known_error": "Seven anion vacancies' levels were 0.6 eV from measured ones on average; formation energies were 0.5 eV off for Schottky and Frenkel pairs, nearly all in halides, and a like calculation of neutral oxygen vacancies was 0.8 eV off."}, "notes": ["Charges from +2 to 0 were calculated, in a supercell of 78 atoms whose images lie 9.9 Å apart. There, at one mean-value k-point, away from Γ, VASP relaxed six defect structures with PBEsol, and then, with r²SCAN, the best at each charge that the defect held. A relaxation stops, often at its first step in the second functional, once it is predicted to gain under 4 meV more in the first or 8 meV in the second, and that gain is counted. One that runs out of steps may have up to 50 meV left. The size correction (after Kumagai and Oba) uses a static permittivity taken as 48 to over 200 by axis. In our DFT code's perturbation theory with r²SCAN a polar vibration is imaginary, at 173i cm⁻¹, so the crystal has no static permittivity of its own, and that vibration is taken as real and very soft. Of two sites it is on the one that is lowest at a charge of +2, by 1.15 eV in PBEsol. Its other charges were started only there, and on another site its levels may differ.", "The remaining notes are on the crystal's structure and ground state.", "The gap in r²SCAN is typically 20 to 30% too narrow, by our tests."], "caution": "Some of these results are doubtful; see the notes after them.", "values": {"stable_charges": null, "transition_levels": null, "formation_energy_with_fermi_level_at_valence_band_top_eV": null, "formation_energy_with_fermi_level_in_mid_gap_eV": null}, "structure": {"cell": {"a": 6.633, "b": 6.692, "c": 3.101}, "sites": [["Hf", "2a", 0, 0, 0], ["Ti", "2c", 0.5, 0, 0.5], ["O", "4h", 0.205, 0, 0.5], ["O", "4i", 0, 0.3129, 0]], "relaxed_in": "r²SCAN", "starting_structure": "a calculated one from the Alexandria database"}, "ground_state": {"method": "r²SCAN", "program": "our DFT code", "energy_above_hull_meV_per_atom": 61, "magnetic_order": "none"}, "notes_on_the_results": {"notes": ["By its imaginary polar vibration the perfect crystal would distort at 0 K, and these numbers are for the undistorted form.", "In our DFT code's perturbation theory with r²SCAN a polar vibration at Γ is imaginary, at 173i cm⁻¹, so the crystal would distort, unless zero-point motion or heat holds it. The numbers below are for its undistorted form, and may include some of that distortion's gain. Any correction for the cell's size uses a stand-in for its permittivity. So they are printed only as calculated, and, whatever is said below, none counts as a value.", "The band edges are HSE06's, by our DFT code, 3.7 eV apart. Aligned by the mean electrostatic potential, HSE06's valence-band top lies 0.66 eV below r²SCAN's, and its conduction-band bottom 0.60 eV above r²SCAN's, whose gap is 2.48 eV with the supercell's settings. These values leave out spin–orbit coupling, which hardly changes the ground state's gap. Unless it is said below, a deep level stays put while those edges move, so its depth changes by that edge's shift.", "As the Fermi level rises through the gap, the defect's charge goes from +2 to +1, then 0. (+2/+1) lies 3.13 eV above the valence-band top and 0.61 eV below the conduction-band bottom: its electron traps itself on a single Ti (one with 6 O neighbours). That comes from the closed shell's own orbital, counted from the band edge, which avoids the self-interaction that spreads such a carrier. This level moves with that edge, so HSE06's shift is no part of its depth. (+1/0) isn't settled: at a charge of 0, a further electron may well be held like the one before it, but this method can't show by how much. It isn't known whether the defect can turn negative.", "At a charge of +2, its 2 nearest Ti (at first 1.99 Å away) move about 0.35 Å outwards, and its nearest Hf (at first 2.09 Å away) moves about 0.35 Å outwards. At a charge of +1 the defect has the trapped electron. 74% of its orbital is on one Ti, with 9% on another Ti nearby. The first Ti's 6 bonds to O, of 1.83 to 2.19 Å, change by between −0.11 and +0.25 Å. Farther out, two Ti at 3.02 to 5.59 Å move most, by 0.25 to 0.28 Å.", "Formation energy: −1.55 eV with the Fermi level in mid-gap (−5.29 eV at the valence-band top and 1.58 eV or less at the conduction-band bottom), under the conditions of growth that favour the defect most, with a chemical potential, counted from the element at 0 K, of −4.00 eV for O, in equilibrium with solid TiO₂ from the Materials Project and solid Ti₅O₉. Under the conditions that favour it least, it costs 2.90 eV more. Where the energy is below zero, the defect would form until it had moved the Fermi level. These energies put the crystal 61 meV per atom above its competing phases of other formulas, so it is taken as level with them, which narrows the chemical potentials' range or fixes them.", "At a charge of +1 the defect can capture a hole from the valence-band top, which frees 3.13 eV. The atoms then move, by 3.6 amu^½ Å in mass-weighted distance, and give 0.87 eV to phonons, so the emission peaks at 2.25 eV. Of that relaxation, 0.33 eV is the correction for the cell's size, mostly for the ions' polarisation beyond it. The motion and its forces are only those within the cell. By the forces that set off that motion, the phonons' mean energy is 73 meV, and so the Huang–Rhys factor is 12. That makes the band 0.60 eV wide at half its height in the cold, and 0.63 eV at 300 K. The two states' parabolas cross 1.5 eV up, which is the classical barrier to capture without light. Any error in HSE06's gap passes into these energies.", "The remaining notes are on the crystal's structure and ground state.", "Another structure of this formula, one from the Materials Project in space group P1, lies 32 meV per atom below the crystal."]}, "run_times": {"this_property": ["Our DFT code, r²SCAN single point (6 atoms, 128 k-points): 7 s on 4 vCPUs (AMD EPYC).", "Our DFT code, HSE06 single point with band energies (6 atoms, 128 k-points, bands at 1 k-point): 17 s on 16 vCPUs (AMD EPYC).", "Our DFT code, r²SCAN single point with band energies (6 atoms, 250 k-points, bands at 4 k-points): 8 s on 4 vCPUs (AMD EPYC).", "Our DFT code, r²SCAN DFPT Γ-point phonons, permittivity and Born charges with their ground state (6 atoms, 192 k-points, further k-points of its own for the field's response): 16 s on 16 vCPUs (AMD EPYC).", "pydefect, finite-size charge corrections, 9 runs: 2 to 12 s each on 4 vCPUs (AMD EPYC), summing to 34 s.", "Its runs, timed or not, include those on the perfect crystal, and any on an element, but not those behind its hull of competing phases."]}}